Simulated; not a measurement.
{"formula": "Cd2Re2O7", "space_group": "Fd-3m", "property": "relaxed structure and ground state", "method": {"name": "PBE0", "program": "dft", "in_general": "The crystal is relaxed with density functional theory in a plane-wave PAW code, using PBE0, a hybrid functional with a quarter of exact exchange, with spin. DFT starts from a learned potential's guess (PET-MAD or PET-OMat) where that lies near the starting structure, and from the starting structure too where the guess goes far. A few collinear magnetic orders are tried wherever a moment survives, and the relaxation keeps the starting symmetry unless such an order lowers it. All this is at 0 K, for perfectly ordered crystals, without zero-point energy, spin–orbit coupling, a Hubbard U or long-range dispersion forces. Here r²SCAN relaxes each crystal first and searches its magnetic orders. PBE0 then relaxes it again on a coarser k-mesh, and its energy is corrected to the usual mesh by the change that r²SCAN shows between the two. In HSE06, where we tested it, that leaves an error of about 2 meV per atom in an insulator, and up to 20 in a metal. Where both functionals give a crystal no moments and a gap of over 0.15 eV, and r²SCAN shows that the coarser mesh displaces its structure, that is corrected in the same way."}, "notes": ["PBE0 began from r²SCAN's result, and ran on a coarser k-mesh. Its energy is corrected to the usual mesh by the change that r²SCAN shows between the two, which in a metal leaves it uncertain by 5 to 20 meV per atom."], "values": {"volume_Å3_per_atom": 12.09, "density_g_per_cm3": 8.85, "formation_energy_eV_per_atom": -1.353, "band_gap_eV": 0.0, "magnetic_order": "ferromagnetic", "net_spin_moment_μB_per_formula_unit": 4.0, "largest_atomic_spin_moment_μB": 0.97}, "structure": {"origin_choice": 2, "cell": {"a": 10.209}, "sites": [["Cd", "16c", 0, 0, 0], ["Re", "16d", 0.5, 0.5, 0.5], ["O", "8a", 0.125, 0.125, 0.125], ["O", "48f", 0.4311, 0.125, 0.125]], "relaxed_in": "PBE0", "starting_structure": "a measured one from the Crystallography Open Database", "before_relaxation": {"space_group": "Fd-3m", "origin_choice": 2, "cell": {"a": 10.219}, "sites": [["Cd", "16c", 0, 0, 0], ["Re", "16d", 0.5, 0.5, 0.5], ["O", "8a", 0.125, 0.125, 0.125], ["O", "48f", 0.4411, 0.125, 0.125]]}}, "measured": ["Measured at an unlisted temperature: a = 10.219 Å (Donohue et al., Inorganic Chemistry 4, 1152, 1965; COD 4344503). The relaxed volume is 0.3% smaller. In the measured cell, the relaxed fractional coordinates put every atom within 0.11 Å of its measured place."], "notes_on_the_results": {"notes": ["Relaxed Cd₂Re₂O₇: space group Fd-3m, 22 atoms in the primitive cell, 12.09 Å³ per atom, 8.85 g/cm³", "Neighbours: Cd has 8 O (2 at 2.21 and 6 at 2.58 Å, the nearest two 180° apart). Re has 6 O at 1.94 Å [ReO₆ octahedron]. O1 has 4 Cd at 2.21 Å. O2 has 2 Re at 1.94 Å (137° apart) and 2 Cd at 2.58 Å. The shortest Cd–Cd distance is 3.61 Å, Cd–Re 3.61 Å and Re–Re 3.61 Å.", "Formation energy: −1.353 eV per atom, from hcp Cd (space group P6_3/mmc), hcp Re (space group P6_3/mmc) and O₂ molecules.", "Magnetism: undecided, since PBE0 can't rank its best parallel and opposed orders. The results here are for the one that is ferromagnetic, with a net moment of 4.00 μB per formula unit (μ₀M = 0.350 T). The moments within atomic spheres, whose radii are about 0.4 of each atom's shortest bond and so grow with it, are Re 0.97, O2 0.07 μB. r²SCAN searched the magnetic orders from five collinear starts, and its best with opposed spins was then relaxed in PBE0 too. In PBE0 that lies 11.4 meV per Re above parallel spins, give or take 110 on these k-meshes, which is too little to rank them. Only one of the two has a gap, so they may differ in the state of their orbitals and not just in the coupling of their spins. In r²SCAN itself, the best order with opposed spins lies 1.2 meV per Re above parallel spins.", "r²SCAN had relaxed the crystal to 12.17 Å³ per atom.", "Band gap (PBE0): none, so it is a metal. The run keeps the crystal's symmetry, so it would miss a gap that needs orbitals or charges to order."]}, "run_times": {"this_calculation": ["r²SCAN single point, 6 runs: from 4 s (22 atoms, 4×4×4 k-mesh, light settings) to 30 s (44 atoms, 16 k-points, spin-polarised) on 4 vCPUs (AMD EPYC), summing to 82 s.", "r²SCAN single point, 7 runs (spin-polarised): from 8 s (22 atoms, 432 k-points) to 91 s (44 atoms, 245 k-points) on 16 vCPUs, summing to 3.9 min.", "r²SCAN relaxation, 2 runs (spin-polarised): 11 s (22 atoms, 5×5×5 k-mesh, 4 steps) and 65 s (44 atoms, 72 k-points, 10 steps) on 16 vCPUs.", "r²SCAN+U single point, 9 runs (22 atoms, spin-polarised): from 5 s (3×3×3 k-mesh, light settings) to 17 s (4×4×4 k-mesh) on 4 vCPUs (AMD EPYC), summing to 87 s.", "r²SCAN+U single point, 3 runs (spin-polarised): from 19 s (22 atoms, 7×7×7 k-mesh) to 1.8 min (44 atoms, 245 k-points) on 16 vCPUs, summing to 2.9 min.", "r²SCAN+U search for the lowest filling of the orbitals, 2 runs (22 atoms, 2×2×2 k-mesh, spin-polarised, light settings): 6 to 82 s each on 4 vCPUs (AMD EPYC).", "r²SCAN+U single point, 2 runs (22 atoms, 4×4×4 k-mesh, light settings): 7 s and 47 s (spin-polarised) on 4 vCPUs (AMD EPYC).", "r²SCAN+U single point (44 atoms, 32 k-points, spin-polarised, light settings): 41 s on 16 vCPUs (Intel Xeon).", "PBE0 single point, 2 runs (22 atoms, 32 k-points, spin-polarised): 1.9 to 2.8 min each on 16 vCPUs.", "PBE0 single point (44 atoms, 16 k-points, spin-polarised): 18 min on 32 vCPUs (Intel Xeon).", "PBEsol+U single point, 10 runs (spin-polarised): from 4 s (22 atoms, 2×2×2 k-mesh) to 11 s (44 atoms, 4 k-points) on 4 vCPUs (AMD EPYC), summing to 79 s.", "PBEsol+U search for the lowest filling of the orbitals, 2 runs (spin-polarised, light settings): 53 s (22 atoms, 2×2×2 k-mesh) and 5.7 min (44 atoms, 4 k-points) on 4 vCPUs (AMD EPYC).", "PBE0 single point (44 atoms, 16 k-points, spin-polarised): 3.2 min on 32 vCPUs (Intel Xeon).", "PBE0 relaxation (22 atoms, 32 k-points, spin-polarised, 4 steps): 4.8 min on 16 vCPUs (AMD EPYC).", "PBE0 relaxation (44 atoms, 16 k-points, spin-polarised, 7 steps): 16 min on 32 vCPUs (Intel Xeon).", "Together these used 25 vCPU-hours."]}}